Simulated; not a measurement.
{"formula": "Cr2Pu5S12", "space_group": "C2/m", "property": "Bader charges", "method": {"name": "r²SCAN, with Bader's analysis of the density", "program": "our DFT code", "known_error": "In our tests on over 100 crystals, our DFT code's and VASP's mean charges of an element differed by 0.01 e in the median, and by about 0.3 e at most, in perchlorates, where our DFT code's match a calculation with all the electrons."}, "notes": ["Sites are numbered by element in the order of the structure's list, and are given only where an element's atoms differ by 0.05 e or more.", "A Bader charge is not an oxidation state: in a salt it's usually smaller, and in an alloy it also counts how the atoms share the space.", "Our own script averages the atoms' charges, and gives any maximum of the density on a bond between two like atoms of a non-metal or metalloid to those atoms.", "The values leave out spin–orbit coupling.", "The remaining notes are on the crystal's structure and ground state.", "A partly filled 5f shell has several states in r²SCAN, and a calculation can end in one that is up to 0.1 eV per atom above the lowest, with another gap and another ranking of the magnetic orders.", "r²SCAN puts the filled 5f levels of plutonium too high and the empty ones too low, so the real gap may be much wider than r²SCAN's.", "With spin–orbit coupling a gap in r²SCAN is usually too narrow, so it needn't be nearer the real one than the gap without.", "r²SCAN can choose the wrong magnetic order, or give one to a crystal that really has none."], "caution": "The crystal's structure or ground state is in some doubt; see the notes after the results.", "structure": {"cell": {"a": 15.106, "b": 6.954, "c": 8.496, "beta": 105.74}, "sites": [["Cr", "4g", 0, 0.2485, 0], ["Pu", "2c", 0, 0, 0.5], ["Pu", "4i", 0.3054, 0, 0.653], ["Pu", "4i", 0.3156, 0, 0.1571], ["S", "4i", 0.0014, 0, 0.8111], ["S", "4i", 0.4971, 0, 0.7987], ["S", "8j", 0.1508, 0.2465, 0.5731], ["S", "8j", 0.165, 0.252, 0.084]], "relaxed_in": "r²SCAN", "starting_structure": "a calculated one from the Alexandria database"}, "values": {"mean_charges_e": {"Cr": 1.42, "Pu": 1.95, "S": -1.05}, "charges_of_unlike_sites_e": {"S1": -0.92, "S2": -1.04, "S3": -1.14, "S4": -1.04}, "mean_basin_volumes_Å3": {"Cr": 9.5, "Pu": 19.6, "S": 26.1}}, "ground_state": {"method": "r²SCAN", "program": "our DFT code", "energy_above_hull_meV_per_atom": 6, "magnetic_order": "ferromagnetic", "kind_of_order_is_decided_in_this_method": false}, "notes_on_the_results": {"notes": ["The remaining notes are on the crystal's structure and ground state.", "The ground state's moments on plutonium are the spins alone, without the orbital moments that spin–orbit coupling brings. The real moments on plutonium, and their order, may be quite different, or they may vanish.", "The magnetic order is undecided, since an order that lay near or below parallel spins in rougher runs has no final run on this structure.", "A distortion to a lower symmetry shifts atoms by up to 0.05 Å, which is averaged out in the structure that is given."]}, "run_times": {"this_property": ["Our DFT code, r²SCAN single point with Bader charges (19 atoms, 96 k-points, spin-polarised): 10 min on 16 vCPUs (Intel Xeon)."]}}